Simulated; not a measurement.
{"formula": "In4SnBi", "space_group": "Pmmn", "property": "relaxed structure and formation energy", "method": {"name": "r²SCAN", "program": "dft", "known_error": "On alloys and other crystals with few anions or none in our tests, it missed measured formation enthalpies by 0.05 eV per atom and volumes by 1.5% on average. Its competing phases and elements may have used any of our builds. Put on one zero, their energies agreed within 0.13 meV per atom in nine of ten, but about one magnetic run in fifty ended in another state."}, "notes": ["A learned potential took the relaxation's first steps, and DFT finished it. No distortion of lower symmetry was looked for, except any that an order of spins or orbitals brings, so the crystal may be unstable against one.", "The hull is built from a list of measured and predicted phases of these elements, in the same method. Most of those were relaxed by a learned potential and then loosely by DFT, which in a few left the potential's cell as it was.", "Without spin–orbit coupling, which lowers free atoms of Tl, Pb, Bi and Po, the cohesive energy is too high.", "The states at the Fermi level are averaged over about 0.1 eV.", "A label such as In1 counts that element's sites, in the structure's order.", "The formation energy is relative to tetragonal In, grey Sn and rhombohedral Bi.", "Our list of phases has no other structure of this formula, so none was compared.", "r²SCAN puts grey tin, the reference for Sn, about 0.1 eV per atom too far below white tin, the metal (against the real difference in Mehl et al., arXiv:2010.07168). So a metal's formation energy can be about 0.1 eV too high for each Sn atom, as our fit to measured intermetallics also finds, with a wide scatter. That changes its energy above the hull only where elemental Sn is a competing phase."], "values": {"formation_energy_eV_per_atom": 0.059, "energy_above_hull_meV_per_atom": 98, "cohesive_energy_eV_per_atom": 2.46, "band_gap_eV": 0.0, "states_at_fermi_level_per_eV_per_atom": 0.46, "unenhanced_sommerfeld_coefficient_mJ_per_K2_per_mol_of_atoms": 1.08, "density_g_per_cm3": 7.81, "volume_Å3_per_atom": 27.88, "magnetic_order": "none", "formation_energy_with_spin_orbit_eV_per_atom": 0.062, "band_gap_with_spin_orbit_eV": 0.0, "states_at_fermi_level_with_spin_orbit_per_eV_per_atom": 0.48, "dimensions_of_bonding": 3, "is_polar": false, "nearest_neighbours_Å": {"In–Sn": 3.12, "In–In": 3.13, "Sn–Bi": 3.13}, "neighbours": {"In1": "4 Sn (2 at 3.12 and 2 at 3.25 Å) and 7 In (1 at 3.13, 2 at 3.40 and 4 at 3.55 Å)", "In2": "7 In (1 at 3.13, 4 at 3.56 and 2 at 3.65 Å) and 4 Bi (2 at 3.19 and 2 at 3.25 Å)", "In3": "8 In at 3.25 to 3.65 Å, 3 Sn (1 at 3.45 and 2 at 3.52 Å) and 3 Bi (2 at 3.58 and 1 at 3.59 Å)", "Sn": "10 In at 3.12 to 3.52 Å and 1 Bi at 3.13 Å", "Bi": "1 Sn at 3.13 Å and 10 In at 3.19 to 3.59 Å"}, "lowest_mixture_of_other_formulas": [{"formula": "In", "space_group": "Cmce", "share_of_atoms": 0.5, "formation_energy_eV_per_atom": -0.019, "lies_below_the_elements_reference": true, "structure_is_by_analogy": true}, {"formula": "InBi", "space_group": "F-43m", "share_of_atoms": 0.333, "formation_energy_eV_per_atom": -0.087, "structure_is_from": "the Materials Project"}, {"formula": "Sn", "share_of_atoms": 0.167}], "energy_above_that_mixture_meV_per_atom": 98}, "structure": {"origin_choice": 2, "cell": {"a": 5.488, "b": 6.502, "c": 9.376}, "sites": [["In", "2a", 0.25, 0.25, 0.0766], ["In", "2a", 0.25, 0.25, 0.4101], ["In", "4e", 0.25, 0.5004, 0.758], ["Sn", "2b", 0.25, 0.75, 0.0827], ["Bi", "2b", 0.25, 0.75, 0.416]], "relaxed_in": "r²SCAN", "before_relaxation": {"source": "a calculated one from the Alexandria database", "space_group": "Pmmn", "origin_choice": 2, "cell": {"a": 5.309, "b": 6.678, "c": 9.696}, "sites": [["In", "2a", 0.25, 0.25, 0.0778], ["In", "2a", 0.25, 0.25, 0.4061], ["In", "4e", 0.25, 0.5044, 0.7564], ["Sn", "2b", 0.25, 0.75, 0.0857], ["Bi", "2b", 0.25, 0.75, 0.4111]]}}, "notes_on_the_results": {"notes": ["The values with spin–orbit coupling rest on a further run, with no atom moved. All the others leave it out. The coupling's change in the states at the Fermi level is only rough, above all near a band's edge, since its tetrahedra aren't corrected for the bands' curvature.", "The InBi in the mixture lies 63 meV per atom below a measured form, which is in space group P4/nmm (COD 9008957).", "No moments survive from a start with parallel spins."]}, "run_times": {"relaxation_and_ground_state": ["The learned potential PET-MAD, first guess at the structure, which DFT may not use (12 atoms): 10 s on 4 vCPUs (AMD EPYC).", "r²SCAN single point, 3 runs (12 atoms): from 13 s (96 k-points, light settings) to 23 s (96 k-points, spin-polarised, light settings) on 4 vCPUs (AMD EPYC), summing to 52 s.", "r²SCAN relaxation, 2 runs (12 atoms): 19 s (280 k-points, 5 steps) and 21 s (120 k-points, 9 steps) on 16 vCPUs (AMD EPYC).", "r²SCAN single point with band energies (12 atoms, 144 k-points, bands at 150 k-points): 13 s on 16 vCPUs (AMD EPYC).", "r²SCAN single point with density of states (12 atoms, 64 k-points, 512-point k-mesh for the density of states): 13 s on 16 vCPUs (AMD EPYC).", "r²SCAN+SOC single point with density of states (12 atoms, 64 k-points, 512-point k-mesh for the density of states): 42 s on 16 vCPUs (AMD EPYC).", "Together these used 33 vCPU-minutes."]}}